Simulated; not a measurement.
{"series": "The ions of MoMe₂₋ₙFₙ, in the gas", "what_changes": "the number of Me ligands that F replaces, n", "about": "These values are gathered from the members' own records, and the series may have further members that aren't given here. A pair of members is compared in the methods that have both. The methods disagree on it if two put it in opposite orders, each by more than any stated margin, and it's otherwise too close to tell if one is within that margin. Signs are counted likewise. A percentage is null where the mean size is within the margin. Agreement between methods doesn't show that they're right.", "quantities": [{"quantity": "the vertical ionisation energy, in eV", "methods_and_checks": ["Single points in PySCF, in a triple-zeta basis with diffuse functions (quadruple zeta for CCSD(T)), on ωB97X-D3(BJ) structures, with a shared spin–orbit shift and, unless the value is vertical, zero-point energy. A member may never have been made. The check that follows covers only the members that are marked as within it. On 24 measured vertical ionisation energies of transition metals' compounds (d⁰ and d¹⁰ halides and oxides, metallocenes and two carbonyls), ωB97M-V is off by a mean of 0.22 eV (2.3%), which passes the limit of 5% that was set beforehand, as do its trends."], "members": [{"member": "MoMe2", "ωB97M-V": 7.38, "PBE0-D3(BJ)": 7.49, "r²SCAN-D4": 7.61, "B2GP-PLYP-D3(BJ)": 7.46, "CCSD(T)": 7.55}, {"member": "MoMeF", "ωB97M-V": 8.04, "PBE0-D3(BJ)": 8.16, "r²SCAN-D4": 8.26, "B2GP-PLYP-D3(BJ)": 8.13, "CCSD(T)": 8.21}, {"member": "MoF2", "ωB97M-V": 8.83, "PBE0-D3(BJ)": 8.97, "r²SCAN-D4": 9.04, "B2GP-PLYP-D3(BJ)": 8.9, "CCSD(T)": 8.99}], "agreement": {"margin": 0.05, "all methods": {"on_each_member's_sign": {"agree": 3, "disagree": 0}, "on_each_pair's_order": {"agree": 3, "disagree": 0}}, "PBE0-D3(BJ) against ωB97M-V": {"on_each_member's_sign": {"agree": 3, "disagree": 0}, "on_each_pair's_order": {"agree": 3, "disagree": 0}, "mean_difference": 0.123, "mean_absolute_difference_as_percent_of_the_mean_size": 1.5, "mean_absolute_difference_in_changes_between_members_as_percent_of_their_mean_size": 2.1}, "r²SCAN-D4 against ωB97M-V": {"on_each_member's_sign": {"agree": 3, "disagree": 0}, "on_each_pair's_order": {"agree": 3, "disagree": 0}, "mean_difference": 0.22, "mean_absolute_difference_as_percent_of_the_mean_size": 2.7, "mean_absolute_difference_in_changes_between_members_as_percent_of_their_mean_size": 1.4}, "B2GP-PLYP-D3(BJ) against ωB97M-V": {"on_each_member's_sign": {"agree": 3, "disagree": 0}, "on_each_pair's_order": {"agree": 3, "disagree": 0}, "mean_difference": 0.08, "mean_absolute_difference_as_percent_of_the_mean_size": 1.0, "mean_absolute_difference_in_changes_between_members_as_percent_of_their_mean_size": 1.4}, "CCSD(T) against ωB97M-V": {"on_each_member's_sign": {"agree": 3, "disagree": 0}, "on_each_pair's_order": {"agree": 3, "disagree": 0}, "mean_difference": 0.167, "mean_absolute_difference_as_percent_of_the_mean_size": 2.1, "mean_absolute_difference_in_changes_between_members_as_percent_of_their_mean_size": 0.7}}}, {"quantity": "the adiabatic ionisation energy, in eV", "methods_and_checks": ["Single points in PySCF, in a triple-zeta basis with diffuse functions (quadruple zeta for CCSD(T)), on ωB97X-D3(BJ) structures, with a shared spin–orbit shift and, unless the value is vertical, zero-point energy. A member may never have been made. Each ion has the lowest form that any start reached. Other isomers weren't searched for, and may lie lower. The check that follows covers only the members that are marked as within it. On 23 measured adiabatic ionisation energies of transition metals' compounds (small oxides, carbonyls, Cp compounds and three monofluorides), ωB97M-V is off by a mean of 0.22 eV (2.9%), which passes the limit of 5% that was set beforehand, as do its trends."], "members": [{"member": "MoMe2", "ωB97M-V": 7.31, "PBE0-D3(BJ)": 7.4, "r²SCAN-D4": 7.53, "B2GP-PLYP-D3(BJ)": 7.38, "CCSD(T)": 7.49}, {"member": "MoMeF", "ωB97M-V": 7.93, "PBE0-D3(BJ)": 8.03, "r²SCAN-D4": 8.14, "B2GP-PLYP-D3(BJ)": 8.01, "CCSD(T)": 8.11}, {"member": "MoF2", "ωB97M-V": 8.67, "PBE0-D3(BJ)": 8.78, "r²SCAN-D4": 8.89, "B2GP-PLYP-D3(BJ)": 8.75, "CCSD(T)": 8.84}], "agreement": {"margin": 0.05, "all methods": {"on_each_member's_sign": {"agree": 3, "disagree": 0}, "on_each_pair's_order": {"agree": 3, "disagree": 0}}, "PBE0-D3(BJ) against ωB97M-V": {"on_each_member's_sign": {"agree": 3, "disagree": 0}, "on_each_pair's_order": {"agree": 3, "disagree": 0}, "mean_difference": 0.1, "mean_absolute_difference_as_percent_of_the_mean_size": 1.3, "mean_absolute_difference_in_changes_between_members_as_percent_of_their_mean_size": 1.5}, "r²SCAN-D4 against ωB97M-V": {"on_each_member's_sign": {"agree": 3, "disagree": 0}, "on_each_pair's_order": {"agree": 3, "disagree": 0}, "mean_difference": 0.217, "mean_absolute_difference_as_percent_of_the_mean_size": 2.7, "mean_absolute_difference_in_changes_between_members_as_percent_of_their_mean_size": 0.7}, "B2GP-PLYP-D3(BJ) against ωB97M-V": {"on_each_member's_sign": {"agree": 3, "disagree": 0}, "on_each_pair's_order": {"agree": 3, "disagree": 0}, "mean_difference": 0.0767, "mean_absolute_difference_as_percent_of_the_mean_size": 1.0, "mean_absolute_difference_in_changes_between_members_as_percent_of_their_mean_size": 0.7}, "CCSD(T) against ωB97M-V": {"on_each_member's_sign": {"agree": 3, "disagree": 0}, "on_each_pair's_order": {"agree": 3, "disagree": 0}, "mean_difference": 0.177, "mean_absolute_difference_as_percent_of_the_mean_size": 2.2, "mean_absolute_difference_in_changes_between_members_as_percent_of_their_mean_size": 0.7}}}, {"quantity": "the adiabatic electron affinity, in eV", "methods_and_checks": ["Single points in PySCF, in a triple-zeta basis with diffuse functions (quadruple zeta for CCSD(T)), on ωB97X-D3(BJ) structures, with a shared spin–orbit shift and, unless the value is vertical, zero-point energy. A member may never have been made. Each ion has the lowest form that any start reached. Other isomers weren't searched for, and may lie lower. The check that follows covers only the members that are marked as within it. On 36 measured adiabatic electron affinities of transition metals' compounds (mostly oxides and carbonyls, with only two halides), ωB97M-V is off by a mean of 0.20 eV (9.8%), which passes the limit of 12% that was set beforehand, as do its trends."], "members": [{"member": "MoMe2", "note": "The methods disagree on the spin of MoMe2⁻: the quartet is lower in ωB97M-V, by up to 0.02 eV. The relaxed MoMe2⁻ is taken as the sextet in every method.", "ωB97M-V": 0.53, "PBE0-D3(BJ)": 0.47, "r²SCAN-D4": 0.36, "B2GP-PLYP-D3(BJ)": 0.48, "CCSD(T)": 0.65}, {"member": "MoMeF", "note": "The quartet of MoMeF⁻ lies too close to its sextet to be sure of its spin.", "ωB97M-V": 0.93, "PBE0-D3(BJ)": 0.96, "r²SCAN-D4": 0.88, "B2GP-PLYP-D3(BJ)": 0.95, "CCSD(T)": 1.07}, {"member": "MoF2", "note": "The quartet of MoF2⁻ lies too close to its sextet to be sure of its spin.", "ωB97M-V": 1.29, "PBE0-D3(BJ)": 1.39, "r²SCAN-D4": 1.34, "B2GP-PLYP-D3(BJ)": 1.36, "CCSD(T)": 1.43}], "agreement": {"margin": 0.05, "all methods": {"on_each_member's_sign": {"agree": 3, "disagree": 0}, "on_each_pair's_order": {"agree": 3, "disagree": 0}}, "PBE0-D3(BJ) against ωB97M-V": {"on_each_member's_sign": {"agree": 3, "disagree": 0}, "on_each_pair's_order": {"agree": 3, "disagree": 0}, "mean_difference": 0.0233, "mean_absolute_difference_as_percent_of_the_mean_size": 6.9, "mean_absolute_difference_in_changes_between_members_as_percent_of_their_mean_size": 21.1}, "r²SCAN-D4 against ωB97M-V": {"on_each_member's_sign": {"agree": 3, "disagree": 0}, "on_each_pair's_order": {"agree": 3, "disagree": 0}, "mean_difference": -0.0567, "mean_absolute_difference_as_percent_of_the_mean_size": 9.8, "mean_absolute_difference_in_changes_between_members_as_percent_of_their_mean_size": 28.9}, "B2GP-PLYP-D3(BJ) against ωB97M-V": {"on_each_member's_sign": {"agree": 3, "disagree": 0}, "on_each_pair's_order": {"agree": 3, "disagree": 0}, "mean_difference": 0.0133, "mean_absolute_difference_as_percent_of_the_mean_size": 5.1, "mean_absolute_difference_in_changes_between_members_as_percent_of_their_mean_size": 15.8}, "CCSD(T) against ωB97M-V": {"on_each_member's_sign": {"agree": 3, "disagree": 0}, "on_each_pair's_order": {"agree": 3, "disagree": 0}, "mean_difference": 0.133, "mean_absolute_difference_as_percent_of_the_mean_size": 14.5, "mean_absolute_difference_in_changes_between_members_as_percent_of_their_mean_size": 2.6}}}, {"quantity": "the peak of the total cross section for ionisation by electrons, in Å²", "methods_and_checks": ["The binary-encounter-Bethe (BEB) model, on PySCF's Hartree–Fock orbitals with its threshold moved to DFT's ionisation energy, or on G₀W₀'s levels from ωB97X-D3(BJ). Both have core potentials beyond Ne. On 1 measured peak cross section of a transition metal's compound, BEB on Hartree–Fock's levels is off by 0.30 Å² (2.0%), but that is too few to judge."], "members": [{"member": "MoMe2", "BEB on Hartree–Fock's levels": 12.1, "BEB on G₀W₀'s levels": 14.1}, {"member": "MoMeF", "BEB on Hartree–Fock's levels": 8.97, "BEB on G₀W₀'s levels": 10.5}, {"member": "MoF2", "BEB on Hartree–Fock's levels": 6.38, "BEB on G₀W₀'s levels": 7.78}], "agreement": {"BEB on G₀W₀'s levels against BEB on Hartree–Fock's levels": {"on_each_member's_sign": {"agree": 3, "disagree": 0}, "on_each_pair's_order": {"agree": 3, "disagree": 0}, "mean_difference": 1.64, "mean_absolute_difference_as_percent_of_the_mean_size": 18.0, "mean_absolute_difference_in_changes_between_members_as_percent_of_their_mean_size": 10.5}}}, {"quantity": "the mean static electronic polarisability, in Å³", "methods_and_checks": ["ωB97M-V without its VV10 term, in PySCF, with all electrons in x2c-TZVPPall and diffuse functions. The polarisability is the electronic part alone, from the dipole in small static fields. The check that follows covers only the members that are marked as within it. On 16 measured polarisabilities (of hydrides, halides, three metallocenes and OsO4), ωB97M-V is off by a mean of 0.31 Å³ (3.6%), which passes the limit of 6% that was set beforehand, as do its trends."], "members": [{"member": "MoMe2", "ωB97M-V": 12.5}, {"member": "MoMeF", "ωB97M-V": 9.39}, {"member": "MoF2", "ωB97M-V": 6.54}]}]}